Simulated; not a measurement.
{"formula": "Al2SnBr8", "space_group": "C2/m", "property": "relaxed structure and formation energy", "method": {"name": "r²SCAN+rVV10", "program": "dft", "known_error": "On crystals of molecules or chains in our tests, it missed measured formation enthalpies by 0.07 eV per atom and volumes by 3% on average. Its competing phases and elements may have used any of our builds. Put on one zero, their energies agreed within 0.13 meV per atom in nine of ten, but about one magnetic run in fifty ended in another state."}, "notes": ["The values with spin–orbit coupling rest on a further run, with no atom moved. All the others leave it out.", "The hull is built from a list of measured and predicted phases of these elements, in the same method. Most of those were relaxed by a learned potential and then loosely by DFT, which in a few left the potential's cell as it was.", "A label such as Br1 counts that element's sites, in the structure's order.", "The formation energy is relative to fcc Al, grey Sn and solid Br₂.", "The gap of a halide in r²SCAN+rVV10 is typically 25 to 35% too narrow, by our tests."], "values": {"formation_energy_eV_per_atom": -1.123, "energy_above_hull_meV_per_atom": 18, "cohesive_energy_eV_per_atom": 3.2, "band_gap_eV": 3.32, "gap_is_direct": false, "least_direct_gap_eV": 3.64, "density_g_per_cm3": 3.65, "volume_Å3_per_atom": 33.58, "magnetic_order": "none", "formation_energy_with_spin_orbit_eV_per_atom": -1.117, "band_gap_with_spin_orbit_eV": 3.22, "least_direct_gap_with_spin_orbit_eV": 3.53, "dimensions_of_bonding": 1, "is_polar": false, "nearest_neighbours_Å": {"Al–Br": 2.27, "Sn–Br": 2.98}, "neighbours": {"Al": "4 Br (1 at 2.27, 1 at 2.33 and 2 at 2.34 Å) [AlBr₄ tetrahedron, angles 104 to 113°]", "Sn": "6 Br (2 at 2.98 and 4 at 2.99 Å) [SnBr₆ octahedron, angles 76 to 104°]", "Br1": "1 Al at 2.33 Å and 1 Sn at 2.98 Å (Al–Br–Sn 123°)", "Br2": "1 Al at 2.27 Å", "Br3": "1 Al at 2.34 Å and 1 Sn at 2.99 Å (Al–Br–Sn 88°)"}, "shortest_distances_of_other_pairs_Å": {"Al–Sn": 3.74}, "lowest_mixture_of_other_formulas": [{"formula": "AlBr3", "space_group": "C2/m", "share_of_atoms": 0.727, "formation_energy_eV_per_atom": -1.246, "structure_is_by_analogy": true}, {"formula": "SnBr2", "space_group": "Pnma", "share_of_atoms": 0.273, "formation_energy_eV_per_atom": -0.832, "structure_is_from": "the Materials Project"}], "energy_above_that_mixture_meV_per_atom": 10}, "structure": {"cell": {"a": 13.936, "b": 8.057, "c": 6.627, "beta": 96.81}, "sites": [["Al", "4i", 0.1855, 0, 0.6359], ["Sn", "2a", 0, 0, 0], ["Br", "4i", 0.1828, 0, 0.2837], ["Br", "4i", 0.3426, 0, 0.7714], ["Br", "8j", 0.0993, 0.2287, 0.7358]], "relaxed_in": "r²SCAN+rVV10", "before_relaxation": {"source": "a calculated one, made by putting other elements into a structure from the Materials Project or the Crystallography Open Database and relaxing it with the learned potential PET-OMat", "space_group": "C2/m", "cell": {"a": 14.414, "b": 9.497, "c": 6.69, "beta": 96.08}, "sites": [["Al", "4i", 0.185, 0, 0.6386], ["Sn", "2a", 0, 0, 0], ["Br", "4i", 0.1793, 0, 0.2857], ["Br", "4i", 0.3374, 0, 0.7679], ["Br", "8j", 0.1022, 0.1963, 0.7433]]}}, "notes_on_the_results": {"notes": ["DFT reaches this structure both by itself and after a learned potential has taken the relaxation's first steps. No distortion of lower symmetry was looked for, except any that an order of spins or orbitals brings, so the crystal may be unstable against one.", "Through its 4 Br, Al shares an edge with 1 Sn, and a corner with 1 Sn. Through its 6 Br, Sn shares edges with 2 Al, and corners with 2 Al.", "The strongest bonds, judged by their lengths, form chains, and the shortest contact between those is Br–Br at 3.76 Å.", "The crystal lies 18 meV per atom above another structure of this formula, one built by analogy with a form of CdAl₂Br₈, in space group Pc. That structure has a formation energy of −1.141 eV per atom and 33.6 Å³ per atom, and is listed with 22 atoms in its primitive cell. On its own mesh of k-points, that structure's gap is 3.8 eV in r²SCAN+rVV10.", "The AlBr₃ in the mixture lies 26 meV per atom below a measured form, which is in space group P2_1/c (COD 1557154).", "No moments survive from a start with parallel spins.", "The band gap is indirect, from a point near k = (0.82, 0.02, −0.22) to the zone-boundary point k = (0, 0, 0.5). The least direct gap lies at the zone-boundary point k = (0.5, 0.5, −0.5). Here k is in the reciprocal axes of the conventional cell."]}, "run_times": {"relaxation_and_ground_state": ["The learned potential PET-MAD, first guess at the structure, which DFT may not use (11 atoms): 14 s on 4 vCPUs (AMD EPYC).", "r²SCAN+rVV10 single point, 3 runs (11 atoms): from 7 s (24 k-points) to 17 s (24 k-points, spin-polarised) on 4 vCPUs, summing to 41 s.", "r²SCAN+rVV10 relaxation, 4 runs (11 atoms): from 7 s (120 k-points, 2 steps) to 11 s (30 k-points, 9 steps) on 16 vCPUs (AMD EPYC), summing to 36 s.", "r²SCAN+rVV10 single point with band energies, 2 runs (11 atoms, 30 k-points): 6 s (bands at 78 k-points) and 7 s (bands at 53 k-points) on 16 vCPUs (AMD EPYC).", "r²SCAN+rVV10 single point with band energies (11 atoms, 30 k-points, bands at 15 k-points): 14 s on 4 vCPUs (Intel Xeon).", "r²SCAN+rVV10+SOC single point with band energies (11 atoms, 24 k-points, bands at 12 k-points): 8 s on 16 vCPUs (AMD EPYC).", "Together these used 20 vCPU-minutes."]}}